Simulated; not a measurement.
{"material": "amorphous SiO₂/largely crystalline HfO₂ with an oxide layer of 50% Be and 50% Zr", "family": "dipole layers between amorphous silica and largely crystalline hafnia", "design": {"dopant": "Zr", "codopant": "Be", "share": 50}, "added_cations_1e14_per_cm2": {"Be": 3.63, "Zr": 3.63}, "method": "Learned potentials made this structure. NEP89 quenched the two films, and PET-MAD relaxed them, and then, with every mass set to 25 u, melted the middle of the stack at 5000 K, held it at 3200 K for 4.5 ps, cooled it to 1400 K in 9 ps and then to 100 K, and relaxed it. r²SCAN at 500 eV (PAW, Γ point, dipole correction) then relaxed it for up to 12 steps, towards 0.12 eV/Å. Atoms tagged 0 stayed where the potentials put them, and those tagged 2 moved as one body. The undoped stacks' and crystalline oxides' values were calculated beforehand in the DFT code, with the same PAW files. A threshold shift is the vacuum step of a blank, which is the same stack with a layer of HfO₂, less this stack's.", "check_against_measurements": "This method missed its check: for six elements, differences between mean shifts were 0.32 V off, where 0.25 was allowed and predicting no change gives 0.44. That supports a large change's direction, and not its size. The other quantities are unchecked. No measured shift was compared for Be. No measured shift was compared for Zr.", "limits": "There is no silicon channel, gate metal or fixed charge, and the layer was put at the interface by hand. The potentials have no explicit long-range electrostatics. PET-MAD's energies favour large dipoles more than r²SCAN's do, so it probably exaggerates differences between layers. The slab's free faces can set its gap. The melt's height is fixed by an assumed volume for each oxide, which the added thickness mostly repeats.", "note": "This is one small glass. Its step scatters from glass to glass by 0.6 to 1.2 V, depending on the layer, so only the mean of many is a prediction. A state's shares are as the DFT code divides it among the atoms, and another division would give other shares.", "zero_of_the_shifts": "The blank only adds HfO₂ to HfO₂, which should shift nothing, yet its vacuum step lies 0.26 ± 0.05 V from that of the stack with no layer, for an unknown cause. So the zero of these shifts is unsure by about that much, and those from the blank were mostly more negative than the measured ones.", "threshold_shift_of_all_cells_V": {"mean": 0.034, "standard_error": 0.067, "cells": 128, "mean_from_the_stack_with_no_layer": 0.299}, "r2SCAN": {"vacuum_step_hafnia_less_silica_eV": -1.299, "slab_gap_eV": 3.978, "highest_filled_state_shares": {"Si": 0.0, "O": 0.96, "Hf": 0.04, "Be": 0.0, "Zr": 0.0}, "lowest_empty_state_shares": {"Si": 0.01, "O": 0.36, "Hf": 0.07, "Be": 0.01, "Zr": 0.56}, "threshold_shift_V": -0.566, "largest_force_left_eV_per_angstrom": 0.106, "dopants": {"Be": {"effective_coordination_number": 3.65, "oxygen_bond_angstrom": 1.62, "share_of_its_oxygens_on_Si": 0.38, "share_of_its_oxygens_on_Hf": 0.46}, "Zr": {"effective_coordination_number": 4.84, "oxygen_bond_angstrom": 2.06, "share_of_its_oxygens_on_Si": 0.35, "share_of_its_oxygens_on_Hf": 0.55}}, "Si_O_Si_bridges": 46, "oxygens_on_one_Si": 6, "O_O_bonds": 0}, "structure_from_the_learned_potentials": {"cell_angstrom": [10.5, 10.5, 28.0], "elements": "Si O O O O Si O Si O O O O O O O O Si O O O O Si Si O Si Si Si Si O O O O O O O O O Si O O O Si Si O O O Si O Si Si Si Si O O Si O O O O O O O Si Si O O Si Si O Si O O O O O O O Hf O O O O O O Hf Hf Hf Hf Hf Hf Hf O O Hf Hf Hf Hf Hf Hf Hf Hf Hf Hf O O O O O Hf O O O Hf O O Hf O O O O O O O O O O O O O Hf O O Hf O O O O O Hf O O O O O O O O Be Be O O O O Zr Be O O O Zr O Zr O Be Zr", "tags": "00000110011001011111111110001000100000011011111001110100100101001111111022111212111212111222212111111221221221112122111222122212221122221112211211111111111111111111", "positions_angstrom": [[9.438, 1.567, 7.194], [3.667, 6.087, 7.354], [10.252, 8.343, 5.574], [7.912, 2.169, 7.347], [0.241, 3.894, 8.476], [1.856, 8.272, 12.922], [4.733, 4.439, 13.321], [0.986, 3.529, 7.102], [6.335, 0.138, 7.109], [6.253, 6.558, 11.927], [4.29, 0.613, 10.991], [3.45, 8.221, 8.877], [4.907, 9.695, 5.217], [1.212, 2.018, 10.803], [9.073, 8.654, 8.073], [0.153, 3.566, 12.672], [1.911, 6.305, 11.467], [6.756, 1.426, 11.265], [0.812, 5.546, 10.557], [3.42, 9.137, 12.798], [3.784, 8.447, 17.419], [6.03, 7.34, 10.528], [7.344, 0.68, 12.582], [0.296, 9.04, 12.938], [10.147, 4.927, 9.598], [6.342, 1.71, 7.464], [2.511, 9.424, 8.287], [1.383, 8.343, 5.777], [2.765, 2.821, 15.411], [2.467, 2.821, 7.224], [5.47, 8.047, 7.157], [5.261, 2.635, 6.648], [8.09, 4.515, 12.96], [9.355, 0.16, 6.414], [1.267, 4.969, 6.428], [10.402, 2.577, 6.338], [9.43, 6.233, 8.814], [3.481, 10.419, 5.629], [10.253, 1.352, 8.588], [1.813, 10.365, 9.375], [5.263, 6.473, 9.391], [2.72, 5.62, 6.107], [3.875, 4.087, 11.941], [9.152, 4.048, 10.593], [5.748, 1.814, 8.972], [5.21, 8.677, 10.859], [1.286, 2.432, 12.389], [7.583, 8.795, 5.829], [6.082, 9.27, 6.294], [5.369, 1.764, 10.518], [4.638, 9.771, 11.871], [8.914, 7.675, 9.34], [2.229, 6.995, 5.344], [10.118, 0.08, 10.812], [9.071, 9.065, 6.485], [2.196, 9.582, 5.058], [8.705, 1.977, 12.651], [1.453, 8.596, 7.383], [3.56, 4.339, 5.441], [7.377, 7.738, 9.777], [3.37, 10.364, 7.269], [9.645, 8.079, 10.74], [4.518, 7.212, 8.166], [3.714, 2.834, 6.128], [8.312, 9.85, 12.411], [8.621, 3.053, 15.372], [9.702, 9.357, 11.731], [9.109, 3.521, 12.171], [1.392, 1.297, 13.52], [0.623, 0.851, 9.846], [4.821, 3.24, 10.948], [3.457, 1.497, 5.198], [0.391, 9.825, 20.915], [3.896, 2.051, 21.123], [1.94, 7.921, 11.226], [9.409, 0.71, 15.201], [4.023, 0.884, 17.242], [7.394, 0.579, 22.504], [5.676, 3.512, 19.33], [7.39, 9.824, 20.917], [0.77, 0.705, 16.896], [3.522, 5.9, 16.808], [2.152, 3.408, 19.233], [5.642, 6.986, 22.935], [7.566, 4.668, 18.798], [3.894, 0.577, 22.502], [9.452, 1.949, 16.9], [7.303, 9.794, 18.687], [2.066, 7.296, 17.665], [2.142, 8.416, 21.399], [9.143, 3.169, 21.419], [9.141, 4.543, 22.888], [2.144, 1.729, 22.939], [9.098, 7.168, 17.306], [5.643, 8.416, 21.399], [0.388, 10.04, 18.745], [2.238, 2.119, 17.552], [5.675, 2.092, 17.808], [5.416, 7.335, 16.866], [3.951, 4.882, 18.883], [3.933, 9.978, 18.828], [7.392, 5.835, 22.514], [3.892, 5.836, 22.513], [5.602, 8.693, 19.256], [9.142, 6.984, 22.934], [5.641, 9.79, 22.866], [7.944, 5.391, 16.833], [2.14, 4.543, 22.888], [5.644, 3.167, 21.42], [5.832, 10.197, 12.902], [5.65, 5.917, 18.397], [2.006, 8.728, 14.615], [0.392, 5.835, 22.512], [6.67, 0.411, 16.883], [3.891, 4.575, 20.934], [0.393, 0.579, 22.502], [2.15, 0.672, 19.011], [5.706, 0.7, 19.217], [9.346, 8.127, 15.464], [0.392, 4.577, 20.933], [5.642, 4.544, 22.888], [7.393, 4.577, 20.933], [2.07, 8.644, 19.268], [0.393, 2.054, 21.124], [9.145, 9.788, 22.867], [2.141, 6.985, 22.933], [5.678, 6.123, 15.214], [3.893, 7.299, 21.118], [0.392, 7.298, 21.116], [9.143, 8.414, 21.4], [9.126, 8.646, 19.101], [9.116, 5.968, 19.043], [2.144, 3.168, 21.419], [9.144, 1.728, 22.941], [7.392, 7.298, 21.116], [7.395, 2.053, 21.125], [0.46, 3.239, 17.318], [9.232, 3.472, 19.329], [0.349, 4.703, 18.815], [5.646, 1.728, 22.942], [2.144, 9.79, 22.868], [2.207, 5.952, 19.121], [7.213, 8.19, 17.275], [3.888, 9.824, 20.914], [2.712, 3.19, 12.541], [5.902, 3.444, 15.763], [3.692, 0.487, 14.601], [3.478, 9.376, 14.487], [2.605, 1.581, 14.453], [0.421, 6.108, 17.25], [7.557, 2.949, 17.592], [4.953, 8.811, 15.198], [9.073, 0.574, 18.397], [6.47, 5.472, 13.497], [8.554, 1.836, 14.394], [1.755, 6.584, 13.11], [3.294, 5.438, 11.276], [3.987, 3.423, 17.489], [0.094, 9.562, 15.266], [0.542, 8.69, 17.21], [4.147, 4.309, 15.557], [7.104, 1.168, 14.143], [7.53, 3.84, 16.179], [5.595, 0.155, 15.156]]}, "structure_after_r2SCAN": {"cell_angstrom": [10.5, 10.5, 28.0], "elements": "Si O O O O Si O Si O O O O O O O O Si O O O O Si Si O Si Si Si Si O O O O O O O O O Si O O O Si Si O O O Si O Si Si Si Si O O Si O O O O O O O Si Si O O Si Si O Si O O O O O O O Hf O O O O O O Hf Hf Hf Hf Hf Hf Hf O O Hf Hf Hf Hf Hf Hf Hf Hf Hf Hf O O O O O Hf O O O Hf O O Hf O O O O O O O O O O O O O Hf O O Hf O O O O O Hf O O O O O O O O Be Be O O O O Zr Be O O O Zr O Zr O Be Zr", "tags": "00000110011001011111111110001000100000011011111001110100100101001111111022111212111212111222212111111221221221112122111222122212221122221112211211111111111111111111", "positions_angstrom": [[9.438, 1.567, 7.194], [3.667, 6.087, 7.354], [10.252, 8.343, 5.574], [7.912, 2.169, 7.347], [0.241, 3.894, 8.476], [1.998, 8.289, 12.836], [4.72, 4.584, 13.22], [0.986, 3.529, 7.102], [6.335, 0.138, 7.109], [6.298, 6.506, 11.874], [4.39, 0.653, 10.964], [3.45, 8.221, 8.877], [4.907, 9.695, 5.217], [1.242, 2.023, 10.761], [9.073, 8.654, 8.073], [0.282, 3.633, 12.604], [1.949, 6.314, 11.406], [6.878, 1.455, 11.212], [0.806, 5.588, 10.532], [3.55, 9.151, 12.694], [4.015, 8.552, 17.264], [6.069, 7.309, 10.505], [7.448, 0.715, 12.542], [0.454, 9.099, 12.843], [10.161, 4.943, 9.577], [6.342, 1.71, 7.464], [2.511, 9.424, 8.287], [1.383, 8.343, 5.777], [2.977, 2.927, 15.241], [2.467, 2.821, 7.224], [5.47, 8.047, 7.157], [5.261, 2.635, 6.648], [8.256, 4.594, 12.911], [9.355, 0.16, 6.414], [1.267, 4.969, 6.428], [10.402, 2.577, 6.338], [9.43, 6.233, 8.814], [3.481, 10.419, 5.629], [10.253, 1.352, 8.588], [1.83, 10.369, 9.373], [5.267, 6.465, 9.376], [2.72, 5.62, 6.107], [3.927, 4.109, 11.864], [9.193, 4.039, 10.551], [5.773, 1.836, 8.958], [5.322, 8.701, 10.796], [1.354, 2.447, 12.332], [7.583, 8.795, 5.829], [6.082, 9.27, 6.294], [5.468, 1.803, 10.511], [4.773, 9.804, 11.803], [8.937, 7.675, 9.337], [2.229, 6.995, 5.344], [10.122, 0.087, 10.764], [9.071, 9.065, 6.485], [2.196, 9.582, 5.058], [8.843, 2.016, 12.586], [1.453, 8.596, 7.383], [3.56, 4.339, 5.441], [7.407, 7.703, 9.745], [3.37, 10.364, 7.269], [9.671, 8.078, 10.738], [4.518, 7.212, 8.166], [3.714, 2.834, 6.128], [8.425, 9.878, 12.447], [8.886, 3.19, 15.187], [9.774, 9.368, 11.707], [9.225, 3.566, 12.131], [1.442, 1.332, 13.495], [0.64, 0.856, 9.824], [4.952, 3.286, 10.936], [3.457, 1.497, 5.198], [0.658, 9.99, 20.678], [4.162, 2.216, 20.886], [2.026, 7.922, 11.15], [9.525, 0.812, 15.108], [4.377, 0.976, 16.955], [7.661, 0.744, 22.267], [5.928, 3.677, 19.132], [7.657, 9.99, 20.68], [1.003, 0.887, 16.678], [3.701, 5.997, 16.65], [2.461, 3.578, 18.963], [5.909, 7.151, 22.698], [7.787, 4.847, 18.554], [4.16, 0.742, 22.266], [9.682, 2.128, 16.728], [7.6, 9.923, 18.475], [2.284, 7.447, 17.448], [2.409, 8.581, 21.163], [9.41, 3.334, 21.182], [9.408, 4.708, 22.652], [2.411, 1.894, 22.702], [9.341, 7.3, 17.026], [5.91, 8.581, 21.162], [0.644, 10.207, 18.526], [2.484, 2.289, 17.279], [5.95, 2.174, 17.709], [5.675, 7.507, 16.708], [4.172, 5.011, 18.644], [4.176, 10.106, 18.609], [7.659, 6.001, 22.277], [4.159, 6.001, 22.276], [5.873, 8.835, 19.006], [9.409, 7.15, 22.698], [5.908, 9.955, 22.63], [8.198, 5.57, 16.562], [2.407, 4.708, 22.651], [5.911, 3.333, 21.183], [5.959, 10.242, 12.838], [5.904, 6.042, 18.167], [2.182, 8.774, 14.516], [0.659, 6.0, 22.276], [6.947, 0.546, 16.765], [4.158, 4.741, 20.697], [0.66, 0.744, 22.266], [2.452, 0.835, 18.736], [5.916, 0.848, 19.104], [9.573, 8.282, 15.24], [0.658, 4.742, 20.696], [5.909, 4.709, 22.651], [7.66, 4.743, 20.696], [2.306, 8.816, 19.045], [0.66, 2.219, 20.887], [9.412, 9.953, 22.631], [2.408, 7.15, 22.696], [5.78, 6.398, 15.03], [4.16, 7.464, 20.881], [0.658, 7.464, 20.879], [9.41, 8.58, 21.163], [9.396, 8.813, 18.89], [9.353, 6.121, 18.797], [2.411, 3.333, 21.182], [9.41, 1.893, 22.704], [7.659, 7.464, 20.88], [7.662, 2.219, 20.888], [0.729, 3.406, 17.106], [9.471, 3.616, 19.058], [0.588, 4.878, 18.579], [5.912, 1.893, 22.705], [2.411, 9.956, 22.631], [2.432, 6.12, 18.921], [7.485, 8.337, 17.063], [4.155, 9.989, 20.678], [2.836, 3.106, 12.463], [6.252, 3.91, 15.247], [3.801, 0.576, 14.406], [3.625, 9.47, 14.342], [2.768, 1.703, 14.264], [0.665, 6.254, 17.01], [7.712, 3.156, 17.318], [5.091, 8.968, 15.083], [9.33, 0.752, 18.233], [6.586, 5.441, 13.484], [8.689, 1.928, 14.288], [1.863, 6.607, 13.052], [3.275, 5.388, 11.145], [4.344, 3.525, 17.235], [0.304, 9.746, 15.075], [0.77, 8.86, 17.001], [4.344, 4.484, 15.374], [7.201, 1.296, 14.074], [7.781, 4.049, 15.903], [5.684, 0.294, 15.097]]}, "run_times": ["melt and quench of 2 cells with the learned potential PET-MAD, 64 runs (164 atoms): 2,131 to 5,766 s each on 4 vCPUs (AMD EPYC, Intel Xeon).", "r²SCAN relaxation, 128 runs (164 atoms): 101 to 643 s each on 16 vCPUs (AMD EPYC, Intel Xeon).", "HSE06 single point, 4 runs (164 atoms): 531 to 794 s each on 16 vCPUs (AMD EPYC, Intel Xeon)."]}